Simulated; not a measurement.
{"formula": "Li5Mn3(PO4)4", "space_group": "Pm", "property": "band gap", "method": {"name": "HSE06, without phonons or spin–orbit coupling", "program": "dft", "known_error": "In our tests HSE06 and r²SCAN disagreed on which magnets are half-metals, as on Co₂MnSi and Co₂FeSi, and we have no test of one spin's gap against measurement."}, "notes": ["HSE06 exaggerates a metal's splitting of the spins, and can make a half-metal of one that really has no such gap, or no moments.", "The calculation keeps the crystal's symmetry, so it could miss a gap that needs orbitals or charges to order, or atoms to pair.", "The remaining notes are on the crystal's structure and ground state.", "r²SCAN+U can choose the wrong magnetic order, or give one to a crystal that really has none."], "caution": "The crystal's structure or ground state is in some doubt; see the notes after the results.", "structure": {"cell": {"a": 4.711, "b": 5.912, "c": 10.409, "beta": 90.8}, "sites": [["Li", "1a", 0, 0, 0], ["Li", "2c", 0.0176, 0.2428, 0.7334], ["Li", "2c", 0.5086, 0.2429, 0.2127], ["Mn", "1a", 0.5229, 0, 0.5027], ["Mn", "1b", 0.0294, 0.5, 0.442], ["Mn", "1b", 0.5195, 0.5, 0.9452], ["P", "1a", 0.0936, 0, 0.3092], ["P", "1a", 0.4449, 0, 0.818], ["P", "1b", 0.6056, 0.5, 0.6304], ["P", "1b", 0.9265, 0.5, 0.1248], ["O", "1a", 0.2118, 0, 0.1739], ["O", "1a", 0.3069, 0, 0.6816], ["O", "1a", 0.7659, 0, 0.8163], ["O", "1a", 0.7709, 0, 0.3157], ["O", "1b", 0.2482, 0.5, 0.1231], ["O", "1b", 0.2839, 0.5, 0.6268], ["O", "1b", 0.7373, 0.5, 0.7664], ["O", "1b", 0.8038, 0.5, 0.2608], ["O", "2c", 0.2312, 0.2049, 0.383], ["O", "2c", 0.3165, 0.2119, 0.8861], ["O", "2c", 0.7379, 0.2946, 0.5583], ["O", "2c", 0.7856, 0.2976, 0.0509]], "relaxed_in": "r²SCAN+U (U = 1.7 eV on Mn)", "starting_structure": "a calculated one from the Materials Project"}, "values": {"band_gap_eV": 0.0, "gap_of_one_spin_eV": 5.58, "sizes_of_the_largest_moments_within_atomic_spheres_μB": {"Mn": 4.18}}, "ground_state": {"method": "r²SCAN+U", "program": "dft", "energy_above_hull_meV_per_atom": 16, "band_gap_eV": 0.0, "magnetic_order": "ferromagnetic", "kind_of_order_is_decided_in_this_method": false}, "notes_on_the_results": {"notes": ["It is a half-metal in HSE06: the minority spin has a gap of 5.58 eV, with the Fermi level about 2.5 eV above the gap's lower edge.", "In r²SCAN+U it is a half-metal too.", "The remaining notes are on the crystal's structure and ground state.", "The magnetic order is undecided, since the lowest states are too close to rank with confidence.", "The ground state's Fermi level lies about 0.3 eV below a gap of about 3.2 eV, with 1 hole between them for every 28 atoms. A functional without exact exchange, or a high symmetry, can spread out a carrier that the real crystal traps.", "The crystal comes out as a metal with its U, which suits insulators: a U favours moments, and an order of charges or orbitals that would open a gap can be missed."]}, "run_times": {"this_property": ["HSE06 single point with band energies (28 atoms, 64 k-points, bands at 2 k-points, spin-polarised): 3.9 min on 16 vCPUs (Intel Xeon).", "HSE06 single point with band energies (28 atoms, 64 k-points, bands at 2 k-points, spin-polarised): 3.7 min on 32 vCPUs (Intel Xeon).", "PBEsol+U single point, 2 runs (28 atoms, 12 k-points, spin-polarised): 14 to 16 s each on 4 vCPUs (Intel Xeon).", "PBEsol+U search for the lowest filling of the orbitals (28 atoms, 12 k-points, spin-polarised, light settings): 63 s on 4 vCPUs (Intel Xeon).", "Together these used 3.1 vCPU-hours."]}}